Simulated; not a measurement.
{"formula": "La5Ga2Ge", "space_group": "I4/mcm", "property": "relaxed structure and formation energy", "method": {"name": "r²SCAN", "program": "dft", "known_error": "On alloys and other crystals with few anions or none in our tests, it missed measured formation enthalpies by 0.05 eV per atom and volumes by 1.5% on average. Its competing phases and elements may have used any of our builds. Put on one zero, their energies agreed within 0.13 meV per atom in nine of ten, but about one magnetic run in fifty ended in another state."}, "notes": ["A learned potential took the relaxation's first steps, and DFT finished it. No distortion of lower symmetry was looked for, except any that an order of spins or orbitals brings, so the crystal may be unstable against one.", "The hull is built from a list of measured and predicted phases of these elements, in the same method. Most of those were relaxed by a learned potential and then loosely by DFT, which in a few left the potential's cell as it was.", "The states at the Fermi level are averaged over about 0.1 eV.", "A label such as La1 counts that element's sites, in the structure's order.", "The formation energy is relative to double hcp La, α-Ga and diamond Ge.", "Our list of phases has no other structure of this formula, so none was compared.", "r²SCAN can give a metal moments that are too large, or that the real one lacks, and can choose the wrong order."], "values": {"formation_energy_eV_per_atom": -0.639, "energy_above_hull_meV_per_atom": 19, "cohesive_energy_eV_per_atom": 4.29, "band_gap_eV": 0.0, "states_at_fermi_level_per_eV_per_atom": 0.72, "unenhanced_sommerfeld_coefficient_mJ_per_K2_per_mol_of_atoms": 1.69, "density_g_per_cm3": 6.39, "volume_Å3_per_atom": 29.47, "magnetic_order": "ferromagnetic", "kind_of_order_is_decided_in_this_method": true, "net_moment_μB_per_formula_unit": 0.38, "dimensions_of_bonding": 3, "is_polar": false, "nearest_neighbours_Å": {"Ga–Ga": 2.81, "La–Ga": 3.18, "La–Ge": 3.37}, "neighbours": {"La1": "4 Ga at 3.32 Å, 2 Ge at 3.40 Å and 8 La at 3.69 Å", "La2": "3 Ga (1 at 3.18 and 2 at 3.21 Å), 7 La (1 at 3.27 and 6 at 3.69 to 4.08 Å) and 2 Ge at 3.37 Å", "Ga": "1 Ga at 2.81 Å and 8 La (2 at 3.18, 4 at 3.21 and 2 at 3.32 Å)", "Ge": "10 La (8 at 3.37 and 2 at 3.40 Å)"}, "lowest_mixture_of_other_formulas": [{"formula": "La5Ga3", "space_group": "P4/ncc", "share_of_atoms": 0.667, "formation_energy_eV_per_atom": -0.557, "structure_is_from": "the Materials Project"}, {"formula": "La4Ge3", "space_group": "I-43d", "share_of_atoms": 0.194, "formation_energy_eV_per_atom": -0.974, "structure_is_by_analogy": true}, {"formula": "La7Ge3", "space_group": "P6_3mc", "share_of_atoms": 0.139, "formation_energy_eV_per_atom": -0.696, "structure_is_from": "Alexandria"}], "energy_above_that_mixture_meV_per_atom": 19}, "structure": {"cell": {"a": 8.331, "c": 13.587}, "sites": [["La", "4c", 0, 0, 0], ["La", "16l", 0.1731, 0.6731, 0.1499], ["Ga", "8h", 0.3808, 0.8808, 0], ["Ge", "4a", 0, 0, 0.25]], "relaxed_in": "r²SCAN", "before_relaxation": {"source": "a calculated one from the Alexandria database", "space_group": "I4/mcm", "cell": {"a": 8.143, "c": 14.106}, "sites": [["La", "4c", 0, 0, 0], ["La", "16l", 0.1749, 0.6749, 0.1516], ["Ga", "8h", 0.3828, 0.8828, 0], ["Ge", "4a", 0, 0, 0.25]]}}, "notes_on_the_results": {"notes": ["The relaxed crystal is itself among the listed phases, one built by analogy with a form of Ce₅Ga₂Ge."]}, "run_times": {"relaxation_and_ground_state": ["The learned potential PET-MAD, first guess at the structure, which DFT may not use (16 atoms): 14 s on 4 vCPUs (AMD EPYC).", "r²SCAN single point, 5 runs (16 atoms): from 15 s (75 k-points, light settings) to 50 s (75 k-points, spin-polarised, light settings) on 4 vCPUs (AMD EPYC), summing to 2.9 min.", "r²SCAN single point, 9 runs (spin-polarised): from 20 s (16 atoms, 108 k-points, light settings) to 2.1 min (32 atoms, 64 k-points, light settings) on 16 vCPUs (AMD EPYC), summing to 6.5 min.", "r²SCAN relaxation, 2 runs (16 atoms, 5×5×5 k-mesh): 27 s (9 steps) and 54 s (spin-polarised, 6 steps) on 16 vCPUs (AMD EPYC).", "r²SCAN single point with band energies (16 atoms, 200 k-points, bands at 61 k-points, spin-polarised): 61 s on 16 vCPUs (AMD EPYC).", "Together these used 2.6 vCPU-hours."]}}